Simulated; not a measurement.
{"material": "amorphous P₂Sn₂O₉ on 4H-SiC", "family": "amorphous insulators on GaN and silicon carbide", "design": {"channel": "4H-SiC", "host": "Sn", "guest": "P", "share": 0.5, "nitrogen": 0}, "what": "one periodic stack of amorphous P₂Sn₂O₉ and 4H-SiC(0001), with two interfaces", "formula": "Sn16C120H24O84P16Si120", "method": "Quenched from the melt with the learned potential PET-MAD, and partly relaxed in r²SCAN with the channel's inner planes held. The barriers use this stack's line-up, HSE06 edges for the channel, and dielectric-dependent PBE0 edges for the vibrating glass. The channel is two mirrored halves, whose backs are capped with hydrogen and face each other across a gap.", "check_against_measurements": {"summary": "Barriers for holes were compared with 18 photoemission values from three groups, mostly of simple oxides on GaN. A change of insulator within one group's values was 0.63 eV off, against 1.03 eV for predicting no change, but among the metal oxides alone it was hardly better than predicting no change. Barriers for electrons failed the same check (1.6 eV off, no better than no change), and oxynitrides, the interface's own dipole and the other properties are unchecked.", "properties": {"barrier for holes": {"bar": "missed, with an error in a change of 0.63 eV, where 0.5 was allowed and predicting no change gives 1.03", "least_change_taken_as_resolved": "0.65 eV"}}, "failed": {"barrier for electrons": "an error in a change of 1.63 eV, against a bar of 0.50 and 1.60 for predicting no change"}}, "known_limit": "Against 12 measured cases on GaN and SiC, ten of this method's conduction edges were within about 0.8 eV, as often high as low. MgO's was about 3 eV too low, and that of an oxide of Al and Ti 1.5 eV too high. So a change in the barrier for electrons between insulators was no better than predicting none.", "caveats": ["By our own rule, a cell is partly crystallised if its cations' strongest Bragg peak is over half a perfect crystal's. Glassy ones have 0.15 to 0.4 of it, and some lie between.", "The hybrid's gaps of these glasses can miss those of real films by about 2 eV either way. Silica's is 9.9 eV against a measured 8.9 (Afanas'ev and Stesmans, 2000), and MgO's barriers on GaN are 2.3 eV for holes and 0.1 for electrons, against a measured 1.2 and 2.8 (Supardan and colleagues, 2019)."], "quench_ps": 13.8, "partly_crystallised": false, "strongest_bragg_peak_of_the_cations": 0.218, "barriers_ev": {"electrons": null, "holes": null}, "r2scan_gap_at_one_k_point_ev": 0.03, "largest_force_left_ev_angstrom": 0.171, "structure_from_learned_potential": {"lattice_angstrom": [[9.228, 5.328, 0.0], [-9.228, 5.328, 0.0], [0.0, 0.0, 47.861]], "sites_fractional": [["Si", 0.9984, 0.4983, 0.5734], ["Si", 0.1683, 0.8344, 0.574], ["Si", 0.0024, 0.0004, 0.5729], ["Si", 0.1676, 0.3346, 0.5727], ["Si", 0.3362, 0.6699, 0.5735], ["Si", 0.3302, 0.165, 0.5724], ["Si", 0.503, 0.5055, 0.5719], ["Si", 0.6699, 0.8385, 0.5717], ["Si", 0.4984, 0.9973, 0.5733], ["Si", 0.6591, 0.3329, 0.5732], ["Si", 0.8343, 0.667, 0.5738], ["Si", 0.8382, 0.1689, 0.5748], ["C", 0.1664, 0.6666, 0.5605], ["C", 0.3335, 0.9997, 0.5592], ["C", 0.1669, 0.1676, 0.5588], ["C", 0.3339, 0.502, 0.5594], ["C", 0.5009, 0.8348, 0.5586], ["C", 0.497, 0.3341, 0.5592], ["C", 0.6711, 0.6705, 0.5588], ["C", 0.8368, 0.0039, 0.5593], ["C", 0.6677, 0.168, 0.5615], ["C", 0.83, 0.4977, 0.5601], ["C", 0.0013, 0.8328, 0.56], ["C", 0.0004, 0.3346, 0.5594], ["Si", 0.1668, 0.6667, 0.5208], ["Si", 0.3329, 0.9994, 0.5203], ["Si", 0.1666, 0.1667, 0.5201], ["Si", 0.3332, 0.5004, 0.5203], ["Si", 0.4998, 0.8335, 0.5201], ["Si", 0.4994, 0.3334, 0.5201], ["Si", 0.6678, 0.6676, 0.5201], ["Si", 0.8341, 0.0011, 0.5203], ["Si", 0.6672, 0.167, 0.5211], ["Si", 0.8324, 0.4994, 0.5206], ["Si", 0.0002, 0.8332, 0.5206], ["Si", 0.9998, 0.3333, 0.5204], ["C", 0.1667, 0.5, 0.5069], ["C", 0.3333, 0.8333, 0.5069], ["C", 0.1667, 1.0, 0.5069], ["C", 0.3333, 0.3333, 0.5069], ["C", 0.5, 0.6667, 0.5069], ["C", 0.5, 0.1667, 0.5069], ["C", 0.6667, 0.5, 0.5069], ["C", 0.8333, 0.8333, 0.5069], ["C", 0.6667, 1.0, 0.5069], ["C", 0.8333, 0.3333, 0.5069], ["C", 0.0, 0.6667, 0.5069], ["C", 0.0, 0.1667, 0.5069], ["Si", 0.1667, 0.5, 0.4674], ["Si", 0.3333, 0.8333, 0.4674], ["Si", 0.1667, 1.0, 0.4674], ["Si", 0.3333, 0.3333, 0.4674], ["Si", 0.5, 0.6667, 0.4674], ["Si", 0.5, 0.1667, 0.4674], ["Si", 0.6667, 0.5, 0.4674], ["Si", 0.8333, 0.8333, 0.4674], ["Si", 0.6667, 1.0, 0.4674], ["Si", 0.8333, 0.3333, 0.4674], ["Si", 0.0, 0.6667, 0.4674], ["Si", 0.0, 0.1667, 0.4674], ["C", 0.1667, 0.6667, 0.4542], ["C", 0.3333, 0.0, 0.4542], ["C", 0.1667, 0.1667, 0.4542], ["C", 0.3333, 0.5, 0.4542], ["C", 0.5, 0.8333, 0.4542], ["C", 0.5, 0.3333, 0.4542], ["C", 0.6667, 0.6667, 0.4542], ["C", 0.8333, 0.0, 0.4542], ["C", 0.6667, 0.1667, 0.4542], ["C", 0.8333, 0.5, 0.4542], ["C", 0.0, 0.8333, 0.4542], ["C", 0.0, 0.3333, 0.4542], ["Si", 0.1667, 0.6667, 0.4147], ["Si", 0.3333, 0.0, 0.4147], ["Si", 0.1667, 0.1667, 0.4147], ["Si", 0.3333, 0.5, 0.4147], ["Si", 0.5, 0.8333, 0.4147], ["Si", 0.5, 0.3333, 0.4147], ["Si", 0.6667, 0.6667, 0.4147], ["Si", 0.8333, 0.0, 0.4147], ["Si", 0.6667, 0.1667, 0.4147], ["Si", 0.8333, 0.5, 0.4147], ["Si", 0.0, 0.8333, 0.4147], ["Si", 0.0, 0.3333, 0.4147], ["C", 1.0, 0.5, 0.4017], ["C", 0.1667, 0.8333, 0.4017], ["C", 0.0, 0.0, 0.4017], ["C", 0.1667, 0.3333, 0.4017], ["C", 0.3333, 0.6667, 0.4017], ["C", 0.3333, 0.1667, 0.4017], ["C", 0.5, 0.5, 0.4017], ["C", 0.6667, 0.8333, 0.4017], ["C", 0.5, 1.0, 0.4017], ["C", 0.6667, 0.3333, 0.4017], ["C", 0.8333, 0.6667, 0.4017], ["C", 0.8333, 0.1667, 0.4017], ["Si", 1.0, 0.5, 0.3622], ["Si", 0.1667, 0.8333, 0.3622], ["Si", 0.0, 0.0, 0.3622], ["Si", 0.1667, 0.3333, 0.3622], ["Si", 0.3333, 0.6667, 0.3622], ["Si", 0.3333, 0.1667, 0.3622], ["Si", 0.5, 0.5, 0.3622], ["Si", 0.6667, 0.8333, 0.3622], ["Si", 0.5, 1.0, 0.3622], ["Si", 0.6667, 0.3333, 0.3622], ["Si", 0.8333, 0.6667, 0.3622], ["Si", 0.8333, 0.1667, 0.3622], ["C", 0.1667, 0.6667, 0.349], ["C", 0.3333, 0.0, 0.349], ["C", 0.1667, 0.1667, 0.349], ["C", 0.3333, 0.5, 0.349], ["C", 0.5, 0.8333, 0.349], ["C", 0.5, 0.3333, 0.349], ["C", 0.6667, 0.6667, 0.349], ["C", 0.8333, 0.0, 0.349], ["C", 0.6667, 0.1667, 0.349], ["C", 0.8333, 0.5, 0.349], ["C", 0.0, 0.8333, 0.349], ["C", 0.0, 0.3333, 0.349], ["H", 0.1667, 0.6667, 0.3266], ["H", 0.3333, 0.0, 0.3266], ["H", 0.1667, 0.1667, 0.3266], ["H", 0.3333, 0.5, 0.3266], ["H", 0.5, 0.8333, 0.3266], ["H", 0.5, 0.3333, 0.3266], ["H", 0.6667, 0.6667, 0.3266], ["H", 0.8333, 0.0, 0.3266], ["H", 0.6667, 0.1667, 0.3266], ["H", 0.8333, 0.5, 0.3266], ["H", 0.0, 0.8333, 0.3266], ["H", 0.0, 0.3333, 0.3266], ["Si", 0.9975, 0.5076, 0.9994], ["Si", 0.1635, 0.8356, 0.0018], ["Si", 0.0003, 0.0006, 0.0008], ["Si", 0.1728, 0.34, 0.9977], ["Si", 0.3281, 0.671, 0.9993], ["Si", 0.3307, 0.1648, 0.0014], ["Si", 0.5031, 0.499, 0.0015], ["Si", 0.659, 0.8258, 0.9993], ["Si", 0.5031, 0.0034, 0.0015], ["Si", 0.6647, 0.3313, 0.0016], ["Si", 0.8256, 0.668, 0.999], ["Si", 0.8287, 0.1683, 0.9999], ["C", 0.1631, 0.6698, 0.0141], ["C", 0.3329, 0.9999, 0.0137], ["C", 0.1659, 0.1703, 0.013], ["C", 0.334, 0.5038, 0.0123], ["C", 0.4976, 0.8346, 0.0131], ["C", 0.4963, 0.328, 0.0141], ["C", 0.6642, 0.6669, 0.0149], ["C", 0.8313, 0.9999, 0.0112], ["C", 0.6672, 0.1677, 0.0153], ["C", 0.8289, 0.5012, 0.013], ["C", 0.9969, 0.8338, 0.0136], ["C", 0.0011, 0.3364, 0.0107], ["Si", 0.166, 0.6673, 0.0529], ["Si", 0.3335, 0.9998, 0.0531], ["Si", 0.1666, 0.1681, 0.0526], ["Si", 0.3332, 0.5008, 0.052], ["Si", 0.4995, 0.833, 0.0524], ["Si", 0.4994, 0.3322, 0.0531], ["Si", 0.6664, 0.6669, 0.053], ["Si", 0.8327, 0.9997, 0.0519], ["Si", 0.6671, 0.1668, 0.0535], ["Si", 0.8325, 0.5005, 0.0523], ["Si", 0.9989, 0.8328, 0.0528], ["Si", 0.0006, 0.334, 0.0516], ["C", 0.1667, 0.5, 0.0656], ["C", 0.3333, 0.8333, 0.0656], ["C", 0.1667, 1.0, 0.0656], ["C", 0.3333, 0.3333, 0.0656], ["C", 0.5, 0.6667, 0.0656], ["C", 0.5, 0.1667, 0.0656], ["C", 0.6667, 0.5, 0.0656], ["C", 0.8333, 0.8333, 0.0656], ["C", 0.6667, 1.0, 0.0656], ["C", 0.8333, 0.3333, 0.0656], ["C", 0.0, 0.6667, 0.0656], ["C", 0.0, 0.1667, 0.0656], ["Si", 0.1667, 0.5, 0.1052], ["Si", 0.3333, 0.8333, 0.1052], ["Si", 0.1667, 1.0, 0.1052], ["Si", 0.3333, 0.3333, 0.1052], ["Si", 0.5, 0.6667, 0.1052], ["Si", 0.5, 0.1667, 0.1052], ["Si", 0.6667, 0.5, 0.1052], ["Si", 0.8333, 0.8333, 0.1052], ["Si", 0.6667, 1.0, 0.1052], ["Si", 0.8333, 0.3333, 0.1052], ["Si", 0.0, 0.6667, 0.1052], ["Si", 0.0, 0.1667, 0.1052], ["C", 0.1667, 0.6667, 0.1184], ["C", 0.3333, 0.0, 0.1184], ["C", 0.1667, 0.1667, 0.1184], ["C", 0.3333, 0.5, 0.1184], ["C", 0.5, 0.8333, 0.1184], ["C", 0.5, 0.3333, 0.1184], ["C", 0.6667, 0.6667, 0.1184], ["C", 0.8333, 0.0, 0.1184], ["C", 0.6667, 0.1667, 0.1184], ["C", 0.8333, 0.5, 0.1184], ["C", 0.0, 0.8333, 0.1184], ["C", 0.0, 0.3333, 0.1184], ["Si", 0.1667, 0.6667, 0.1578], ["Si", 0.3333, 0.0, 0.1578], ["Si", 0.1667, 0.1667, 0.1578], ["Si", 0.3333, 0.5, 0.1578], ["Si", 0.5, 0.8333, 0.1578], ["Si", 0.5, 0.3333, 0.1578], ["Si", 0.6667, 0.6667, 0.1578], ["Si", 0.8333, 0.0, 0.1578], ["Si", 0.6667, 0.1667, 0.1578], ["Si", 0.8333, 0.5, 0.1578], ["Si", 0.0, 0.8333, 0.1578], ["Si", 0.0, 0.3333, 0.1578], ["C", 1.0, 0.5, 0.1709], ["C", 0.1667, 0.8333, 0.1709], ["C", 0.0, 0.0, 0.1709], ["C", 0.1667, 0.3333, 0.1709], ["C", 0.3333, 0.6667, 0.1709], ["C", 0.3333, 0.1667, 0.1709], ["C", 0.5, 0.5, 0.1709], ["C", 0.6667, 0.8333, 0.1709], ["C", 0.5, 1.0, 0.1709], ["C", 0.6667, 0.3333, 0.1709], ["C", 0.8333, 0.6667, 0.1709], ["C", 0.8333, 0.1667, 0.1709], ["Si", 1.0, 0.5, 0.2104], ["Si", 0.1667, 0.8333, 0.2104], ["Si", 0.0, 0.0, 0.2104], ["Si", 0.1667, 0.3333, 0.2104], ["Si", 0.3333, 0.6667, 0.2104], ["Si", 0.3333, 0.1667, 0.2104], ["Si", 0.5, 0.5, 0.2104], ["Si", 0.6667, 0.8333, 0.2104], ["Si", 0.5, 1.0, 0.2104], ["Si", 0.6667, 0.3333, 0.2104], ["Si", 0.8333, 0.6667, 0.2104], ["Si", 0.8333, 0.1667, 0.2104], ["C", 0.1667, 0.6667, 0.2236], ["C", 0.3333, 0.0, 0.2236], ["C", 0.1667, 0.1667, 0.2236], ["C", 0.3333, 0.5, 0.2236], ["C", 0.5, 0.8333, 0.2236], ["C", 0.5, 0.3333, 0.2236], ["C", 0.6667, 0.6667, 0.2236], ["C", 0.8333, 0.0, 0.2236], ["C", 0.6667, 0.1667, 0.2236], ["C", 0.8333, 0.5, 0.2236], ["C", 0.0, 0.8333, 0.2236], ["C", 0.0, 0.3333, 0.2236], ["H", 0.1667, 0.6667, 0.246], ["H", 0.3333, 0.0, 0.246], ["H", 0.1667, 0.1667, 0.246], ["H", 0.3333, 0.5, 0.246], ["H", 0.5, 0.8333, 0.246], ["H", 0.5, 0.3333, 0.246], ["H", 0.6667, 0.6667, 0.246], ["H", 0.8333, 0.0, 0.246], ["H", 0.6667, 0.1667, 0.246], ["H", 0.8333, 0.5, 0.246], ["H", 0.0, 0.8333, 0.246], ["H", 0.0, 0.3333, 0.246], ["O", 0.8923, 0.0201, 0.6581], ["O", 0.8114, 0.2201, 0.8237], ["Sn", 0.0188, 0.7417, 0.7349], ["O", 0.0657, 0.3227, 0.7751], ["Sn", 0.6277, 0.6411, 0.9426], ["O", 0.672, 0.752, 0.6564], ["O", 0.3175, 0.5534, 0.8748], ["P", 0.5217, 0.5368, 0.7663], ["O", 0.8389, 0.6608, 0.6076], ["O", 0.8723, 0.5914, 0.7072], ["O", 0.2083, 0.2904, 0.9117], ["O", 0.1712, 0.621, 0.8006], ["O", 0.6331, 0.7667, 0.9108], ["O", 0.2476, 0.992, 0.6649], ["Sn", 0.3797, 0.9081, 0.8849], ["O", 0.6302, 0.9372, 0.7376], ["O", 0.8049, 0.867, 0.6993], ["O", 0.1832, 0.2551, 0.6579], ["O", 0.4004, 0.5311, 0.9311], ["P", 0.7525, 0.9003, 0.6718], ["P", 0.0727, 0.2169, 0.7539], ["O", 0.9728, 0.5957, 0.9111], ["O", 0.1381, 0.8445, 0.8722], ["O", 0.3485, 0.775, 0.8526], ["Sn", 0.7739, 0.8785, 0.7405], ["O", 0.9723, 0.4722, 0.8443], ["P", 0.2448, 0.4144, 0.9324], ["O", 0.3048, 0.1347, 0.9666], ["O", 0.5287, 0.174, 0.6493], ["Sn", 0.5186, 0.6812, 0.6267], ["O", 0.5741, 0.7475, 0.8597], ["O", 0.8158, 0.6833, 0.9661], ["O", 0.1267, 0.2914, 0.7247], ["O", 0.2996, 0.8138, 0.9195], ["Sn", 0.6167, 0.0689, 0.7089], ["O", 0.9962, 0.5327, 0.9665], ["P", 0.6177, 0.3547, 0.7948], ["O", 0.6276, 0.2882, 0.7692], ["O", 0.3514, 0.6802, 0.6071], ["Sn", 0.3174, 0.2892, 0.7253], ["O", 0.4477, 0.3495, 0.645], ["O", 0.0113, 0.0037, 0.6065], ["O", 0.6384, 0.8041, 0.9663], ["Sn", 0.2144, 0.4593, 0.8015], ["O", 0.1386, 0.466, 0.9246], ["P", 0.6586, 0.169, 0.9527], ["O", 0.9576, 0.4666, 0.6697], ["O", 0.4025, 0.0943, 0.8786], ["Sn", 0.3403, 0.0072, 0.6285], ["O", 0.7967, 0.1673, 0.9657], ["O", 0.6699, 0.8465, 0.6052], ["O", 0.7622, 0.4333, 0.8144], ["P", 0.663, 0.8579, 0.8849], ["O", 0.8532, 0.1718, 0.6086], ["O", 0.4492, 0.393, 0.8685], ["O", 0.7233, 0.3262, 0.8621], ["Sn", 0.9115, 0.5696, 0.6344], ["O", 0.304, 0.6771, 0.9667], ["O", 0.8236, 0.9382, 0.8773], ["P", 0.2854, 0.9968, 0.6965], ["O", 0.5249, 0.0323, 0.9674], ["O", 0.6432, 0.9517, 0.6756], ["Sn", 0.5179, 0.2663, 0.8573], ["O", 0.3269, 0.1566, 0.6061], ["O", 0.0391, 0.7485, 0.8112], ["O", 0.924, 0.0855, 0.7534], ["O", 0.3576, 0.528, 0.6503], ["O", 0.6495, 0.1714, 0.9227], ["P", 0.1669, 0.0043, 0.9535], ["O", 0.017, 0.7144, 0.6641], ["P", 0.8572, 0.6355, 0.9039], ["O", 0.5086, 0.4432, 0.741], ["O", 0.3695, 0.158, 0.7065], ["O", 0.8442, 0.6372, 0.8713], ["O", 0.6617, 0.3039, 0.9675], ["O", 0.1828, 0.8155, 0.7666], ["O", 0.1759, 0.8388, 0.6082], ["O", 0.1624, 0.8628, 0.9661], ["P", 0.4058, 0.6652, 0.8525], ["O", 0.5929, 0.9526, 0.8868], ["P", 0.8167, 0.3484, 0.8352], ["O", 0.5181, 0.5222, 0.6052], ["P", 0.9938, 0.5992, 0.6878], ["O", 0.9617, 0.5819, 0.7679], ["O", 0.633, 0.3356, 0.6078], ["Sn", 0.2417, 0.3312, 0.869], ["O", 0.9023, 0.8114, 0.7533], ["O", 0.9915, 0.4918, 0.6073], ["O", 0.49, 0.9908, 0.6071], ["O", 0.1219, 0.6558, 0.7082], ["P", 0.0894, 0.6877, 0.7856], ["P", 0.5802, 0.326, 0.6388], ["O", 0.5886, 0.4884, 0.7915], ["O", 0.9102, 0.7941, 0.9137], ["Sn", 0.1469, 0.6445, 0.9381], ["Sn", 0.0301, 0.9521, 0.8871], ["O", 0.5245, 0.4784, 0.9693], ["O", 0.6142, 0.6964, 0.7631], ["O", 0.3836, 0.4107, 0.6911], ["O", 0.3986, 0.6074, 0.8238], ["O", 0.3655, 0.4929, 0.7738], ["O", 0.7075, 0.5415, 0.9165], ["O", 0.1634, 0.3289, 0.6063], ["O", 0.1346, 0.1174, 0.8648], ["O", 0.1937, 0.3414, 0.9631], ["Sn", 0.0204, 0.6744, 0.8488], ["Sn", 0.0147, 0.161, 0.6287], ["O", 0.1716, 0.0121, 0.9227], ["O", 0.0318, 0.005, 0.9661], ["O", 0.3863, 0.9378, 0.7016], ["O", 0.2011, 0.1885, 0.7612], ["O", 0.1509, 0.3339, 0.8339], ["P", 0.3366, 0.3848, 0.6607], ["O", 0.7099, 0.4486, 0.6532], ["O", 0.4993, 0.2514, 0.8161], ["O", 0.1423, 0.9273, 0.7125]]}, "structure_after_r2scan": {"lattice_angstrom": [[9.228, 5.328, 0.0], [-9.228, 5.328, 0.0], [0.0, 0.0, 47.861]], "sites_fractional": [["Si", 0.9982, 0.4986, 0.573], ["Si", 0.1688, 0.835, 0.574], ["Si", 0.0018, 0.0012, 0.5733], ["Si", 0.1673, 0.3348, 0.5728], ["Si", 0.3352, 0.6701, 0.5733], ["Si", 0.3304, 0.1641, 0.5727], ["Si", 0.5025, 0.507, 0.5725], ["Si", 0.6704, 0.837, 0.572], ["Si", 0.5005, 0.9977, 0.5728], ["Si", 0.6593, 0.3336, 0.5727], ["Si", 0.8341, 0.6677, 0.5733], ["Si", 0.837, 0.1692, 0.5742], ["C", 0.1654, 0.6664, 0.5603], ["C", 0.3337, 0.9989, 0.5592], ["C", 0.1664, 0.1667, 0.5592], ["C", 0.3327, 0.5016, 0.5596], ["C", 0.501, 0.8336, 0.5587], ["C", 0.4957, 0.3342, 0.5597], ["C", 0.6698, 0.6692, 0.5588], ["C", 0.8355, 0.0027, 0.5595], ["C", 0.6671, 0.1684, 0.5611], ["C", 0.8295, 0.4977, 0.5599], ["C", 0.001, 0.8334, 0.5602], ["C", 0.9998, 0.3341, 0.5593], ["Si", 0.167, 0.667, 0.5206], ["Si", 0.3334, 0.9997, 0.5202], ["Si", 0.1669, 0.1669, 0.5202], ["Si", 0.3333, 0.5005, 0.5203], ["Si", 0.5003, 0.8336, 0.52], ["Si", 0.4992, 0.3338, 0.5202], ["Si", 0.6679, 0.6676, 0.52], ["Si", 0.8342, 0.001, 0.5203], ["Si", 0.6675, 0.1673, 0.5208], ["Si", 0.8326, 0.4996, 0.5204], ["Si", 0.0006, 0.8338, 0.5206], ["Si", 0.0002, 0.3337, 0.5203], ["C", 0.1667, 0.5, 0.5069], ["C", 0.3333, 0.8333, 0.5069], ["C", 0.1667, 1.0, 0.5069], ["C", 0.3333, 0.3333, 0.5069], ["C", 0.5, 0.6667, 0.5069], ["C", 0.5, 0.1667, 0.5069], ["C", 0.6667, 0.5, 0.5069], ["C", 0.8333, 0.8333, 0.5069], ["C", 0.6667, 1.0, 0.5069], ["C", 0.8333, 0.3333, 0.5069], ["C", 0.0, 0.6667, 0.5069], ["C", 0.0, 0.1667, 0.5069], ["Si", 0.1667, 0.5, 0.4674], ["Si", 0.3333, 0.8333, 0.4674], ["Si", 0.1667, 1.0, 0.4674], ["Si", 0.3333, 0.3333, 0.4674], ["Si", 0.5, 0.6667, 0.4674], ["Si", 0.5, 0.1667, 0.4674], ["Si", 0.6667, 0.5, 0.4674], ["Si", 0.8333, 0.8333, 0.4674], ["Si", 0.6667, 1.0, 0.4674], ["Si", 0.8333, 0.3333, 0.4674], ["Si", 0.0, 0.6667, 0.4674], ["Si", 0.0, 0.1667, 0.4674], ["C", 0.1667, 0.6667, 0.4542], ["C", 0.3333, 0.0, 0.4542], ["C", 0.1667, 0.1667, 0.4542], ["C", 0.3333, 0.5, 0.4542], ["C", 0.5, 0.8333, 0.4542], ["C", 0.5, 0.3333, 0.4542], ["C", 0.6667, 0.6667, 0.4542], ["C", 0.8333, 0.0, 0.4542], ["C", 0.6667, 0.1667, 0.4542], ["C", 0.8333, 0.5, 0.4542], ["C", 0.0, 0.8333, 0.4542], ["C", 0.0, 0.3333, 0.4542], ["Si", 0.1667, 0.6667, 0.4147], ["Si", 0.3333, 0.0, 0.4147], ["Si", 0.1667, 0.1667, 0.4147], ["Si", 0.3333, 0.5, 0.4147], ["Si", 0.5, 0.8333, 0.4147], ["Si", 0.5, 0.3333, 0.4147], ["Si", 0.6667, 0.6667, 0.4147], ["Si", 0.8333, 0.0, 0.4147], ["Si", 0.6667, 0.1667, 0.4147], ["Si", 0.8333, 0.5, 0.4147], ["Si", 0.0, 0.8333, 0.4147], ["Si", 0.0, 0.3333, 0.4147], ["C", 1.0, 0.5, 0.4017], ["C", 0.1667, 0.8333, 0.4017], ["C", 0.0, 0.0, 0.4017], ["C", 0.1667, 0.3333, 0.4017], ["C", 0.3333, 0.6667, 0.4017], ["C", 0.3333, 0.1667, 0.4017], ["C", 0.5, 0.5, 0.4017], ["C", 0.6667, 0.8333, 0.4017], ["C", 0.5, 1.0, 0.4017], ["C", 0.6667, 0.3333, 0.4017], ["C", 0.8333, 0.6667, 0.4017], ["C", 0.8333, 0.1667, 0.4017], ["Si", 1.0, 0.5, 0.3622], ["Si", 0.1667, 0.8333, 0.3622], ["Si", 0.0, 0.0, 0.3622], ["Si", 0.1667, 0.3333, 0.3622], ["Si", 0.3333, 0.6667, 0.3622], ["Si", 0.3333, 0.1667, 0.3622], ["Si", 0.5, 0.5, 0.3622], ["Si", 0.6667, 0.8333, 0.3622], ["Si", 0.5, 1.0, 0.3622], ["Si", 0.6667, 0.3333, 0.3622], ["Si", 0.8333, 0.6667, 0.3622], ["Si", 0.8333, 0.1667, 0.3622], ["C", 0.1667, 0.6667, 0.349], ["C", 0.3333, 0.0, 0.349], ["C", 0.1667, 0.1667, 0.349], ["C", 0.3333, 0.5, 0.349], ["C", 0.5, 0.8333, 0.349], ["C", 0.5, 0.3333, 0.349], ["C", 0.6667, 0.6667, 0.349], ["C", 0.8333, 0.0, 0.349], ["C", 0.6667, 0.1667, 0.349], ["C", 0.8333, 0.5, 0.349], ["C", 0.0, 0.8333, 0.349], ["C", 0.0, 0.3333, 0.349], ["H", 0.1667, 0.6667, 0.3266], ["H", 0.3333, 0.0, 0.3266], ["H", 0.1667, 0.1667, 0.3266], ["H", 0.3333, 0.5, 0.3266], ["H", 0.5, 0.8333, 0.3266], ["H", 0.5, 0.3333, 0.3266], ["H", 0.6667, 0.6667, 0.3266], ["H", 0.8333, 0.0, 0.3266], ["H", 0.6667, 0.1667, 0.3266], ["H", 0.8333, 0.5, 0.3266], ["H", 0.0, 0.8333, 0.3266], ["H", 0.0, 0.3333, 0.3266], ["Si", 0.9999, 0.5053, 0.9983], ["Si", 0.1648, 0.8335, 0.0019], ["Si", 0.002, 0.9992, 0.0005], ["Si", 0.1764, 0.3391, 0.9974], ["Si", 0.3306, 0.669, 0.9994], ["Si", 0.3316, 0.163, 0.0018], ["Si", 0.5065, 0.4972, 0.0012], ["Si", 0.6604, 0.8243, 0.9988], ["Si", 0.5002, 0.9978, 0.003], ["Si", 0.6635, 0.328, 0.0002], ["Si", 0.8302, 0.6687, 0.9993], ["Si", 0.8286, 0.1645, 0.9993], ["C", 0.1643, 0.6673, 0.0136], ["C", 0.3327, 0.9979, 0.0141], ["C", 0.1668, 0.1692, 0.0127], ["C", 0.337, 0.5026, 0.012], ["C", 0.499, 0.8315, 0.0134], ["C", 0.4975, 0.3259, 0.0139], ["C", 0.6666, 0.6661, 0.0146], ["C", 0.8324, 0.9981, 0.0107], ["C", 0.6675, 0.1659, 0.0147], ["C", 0.8299, 0.4982, 0.0117], ["C", 0.9994, 0.8334, 0.0137], ["C", 0.002, 0.3338, 0.0096], ["Si", 0.166, 0.6669, 0.0527], ["Si", 0.3332, 0.9994, 0.0534], ["Si", 0.1667, 0.1679, 0.0525], ["Si", 0.334, 0.5006, 0.052], ["Si", 0.4997, 0.8322, 0.0527], ["Si", 0.4997, 0.3317, 0.053], ["Si", 0.6666, 0.6668, 0.0529], ["Si", 0.833, 0.9993, 0.0518], ["Si", 0.6673, 0.1669, 0.0533], ["Si", 0.8324, 0.4996, 0.0519], ["Si", 0.9993, 0.8328, 0.0529], ["Si", 0.0006, 0.3334, 0.0514], ["C", 0.1667, 0.5, 0.0656], ["C", 0.3333, 0.8333, 0.0656], ["C", 0.1667, 1.0, 0.0656], ["C", 0.3333, 0.3333, 0.0656], ["C", 0.5, 0.6667, 0.0656], ["C", 0.5, 0.1667, 0.0656], ["C", 0.6667, 0.5, 0.0656], ["C", 0.8333, 0.8333, 0.0656], ["C", 0.6667, 1.0, 0.0656], ["C", 0.8333, 0.3333, 0.0656], ["C", 0.0, 0.6667, 0.0656], ["C", 0.0, 0.1667, 0.0656], ["Si", 0.1667, 0.5, 0.1052], ["Si", 0.3333, 0.8333, 0.1052], ["Si", 0.1667, 1.0, 0.1052], ["Si", 0.3333, 0.3333, 0.1052], ["Si", 0.5, 0.6667, 0.1052], ["Si", 0.5, 0.1667, 0.1052], ["Si", 0.6667, 0.5, 0.1052], ["Si", 0.8333, 0.8333, 0.1052], ["Si", 0.6667, 1.0, 0.1052], ["Si", 0.8333, 0.3333, 0.1052], ["Si", 0.0, 0.6667, 0.1052], ["Si", 0.0, 0.1667, 0.1052], ["C", 0.1667, 0.6667, 0.1184], ["C", 0.3333, 0.0, 0.1184], ["C", 0.1667, 0.1667, 0.1184], ["C", 0.3333, 0.5, 0.1184], ["C", 0.5, 0.8333, 0.1184], ["C", 0.5, 0.3333, 0.1184], ["C", 0.6667, 0.6667, 0.1184], ["C", 0.8333, 0.0, 0.1184], ["C", 0.6667, 0.1667, 0.1184], ["C", 0.8333, 0.5, 0.1184], ["C", 0.0, 0.8333, 0.1184], ["C", 0.0, 0.3333, 0.1184], ["Si", 0.1667, 0.6667, 0.1578], ["Si", 0.3333, 0.0, 0.1578], ["Si", 0.1667, 0.1667, 0.1578], ["Si", 0.3333, 0.5, 0.1578], ["Si", 0.5, 0.8333, 0.1578], ["Si", 0.5, 0.3333, 0.1578], ["Si", 0.6667, 0.6667, 0.1578], ["Si", 0.8333, 0.0, 0.1578], ["Si", 0.6667, 0.1667, 0.1578], ["Si", 0.8333, 0.5, 0.1578], ["Si", 0.0, 0.8333, 0.1578], ["Si", 0.0, 0.3333, 0.1578], ["C", 1.0, 0.5, 0.1709], ["C", 0.1667, 0.8333, 0.1709], ["C", 0.0, 0.0, 0.1709], ["C", 0.1667, 0.3333, 0.1709], ["C", 0.3333, 0.6667, 0.1709], ["C", 0.3333, 0.1667, 0.1709], ["C", 0.5, 0.5, 0.1709], ["C", 0.6667, 0.8333, 0.1709], ["C", 0.5, 1.0, 0.1709], ["C", 0.6667, 0.3333, 0.1709], ["C", 0.8333, 0.6667, 0.1709], ["C", 0.8333, 0.1667, 0.1709], ["Si", 1.0, 0.5, 0.2104], ["Si", 0.1667, 0.8333, 0.2104], ["Si", 0.0, 0.0, 0.2104], ["Si", 0.1667, 0.3333, 0.2104], ["Si", 0.3333, 0.6667, 0.2104], ["Si", 0.3333, 0.1667, 0.2104], ["Si", 0.5, 0.5, 0.2104], ["Si", 0.6667, 0.8333, 0.2104], ["Si", 0.5, 1.0, 0.2104], ["Si", 0.6667, 0.3333, 0.2104], ["Si", 0.8333, 0.6667, 0.2104], ["Si", 0.8333, 0.1667, 0.2104], ["C", 0.1667, 0.6667, 0.2236], ["C", 0.3333, 0.0, 0.2236], ["C", 0.1667, 0.1667, 0.2236], ["C", 0.3333, 0.5, 0.2236], ["C", 0.5, 0.8333, 0.2236], ["C", 0.5, 0.3333, 0.2236], ["C", 0.6667, 0.6667, 0.2236], ["C", 0.8333, 0.0, 0.2236], ["C", 0.6667, 0.1667, 0.2236], ["C", 0.8333, 0.5, 0.2236], ["C", 0.0, 0.8333, 0.2236], ["C", 0.0, 0.3333, 0.2236], ["H", 0.1667, 0.6667, 0.246], ["H", 0.3333, 0.0, 0.246], ["H", 0.1667, 0.1667, 0.246], ["H", 0.3333, 0.5, 0.246], ["H", 0.5, 0.8333, 0.246], ["H", 0.5, 0.3333, 0.246], ["H", 0.6667, 0.6667, 0.246], ["H", 0.8333, 0.0, 0.246], ["H", 0.6667, 0.1667, 0.246], ["H", 0.8333, 0.5, 0.246], ["H", 0.0, 0.8333, 0.246], ["H", 0.0, 0.3333, 0.246], ["O", 0.8785, 0.0303, 0.6594], ["O", 0.8469, 0.1681, 0.8303], ["Sn", 0.0381, 0.727, 0.7347], ["O", 0.102, 0.3006, 0.7793], ["Sn", 0.6479, 0.6416, 0.9436], ["O", 0.6201, 0.8046, 0.6619], ["O", 0.3816, 0.5525, 0.8756], ["P", 0.5461, 0.4846, 0.766], ["O", 0.8362, 0.6619, 0.6072], ["O", 0.8802, 0.5902, 0.7072], ["O", 0.2497, 0.3007, 0.9126], ["O", 0.1823, 0.5888, 0.798], ["O", 0.6788, 0.7616, 0.9088], ["O", 0.2982, 0.9299, 0.668], ["Sn", 0.4759, 0.9335, 0.896], ["O", 0.6282, 0.8932, 0.7493], ["O", 0.7962, 0.8696, 0.7011], ["O", 0.1796, 0.2535, 0.6581], ["O", 0.4247, 0.5461, 0.9322], ["P", 0.7459, 0.9331, 0.6773], ["P", 0.0853, 0.1971, 0.7553], ["O", 0.9875, 0.5742, 0.9091], ["O", 0.1331, 0.8206, 0.8629], ["O", 0.4139, 0.7915, 0.8624], ["Sn", 0.7886, 0.8562, 0.7432], ["O", 0.9777, 0.4373, 0.8437], ["P", 0.271, 0.4228, 0.9328], ["O", 0.3095, 0.1334, 0.9668], ["O", 0.5259, 0.1756, 0.6486], ["Sn", 0.5119, 0.6875, 0.6273], ["O", 0.6275, 0.7532, 0.8579], ["O", 0.8309, 0.6928, 0.9663], ["O", 0.1338, 0.283, 0.7269], ["O", 0.3014, 0.8175, 0.9173], ["Sn", 0.6134, 0.043, 0.7284], ["O", 0.0052, 0.5289, 0.965], ["P", 0.6412, 0.2868, 0.7897], ["O", 0.6352, 0.2066, 0.7638], ["O", 0.3466, 0.6812, 0.6071], ["Sn", 0.3111, 0.2602, 0.7218], ["O", 0.4404, 0.3467, 0.6438], ["O", 0.0073, 0.0059, 0.6072], ["O", 0.6422, 0.8021, 0.9655], ["Sn", 0.2538, 0.4518, 0.8044], ["O", 0.1656, 0.4709, 0.9223], ["P", 0.6437, 0.1457, 0.9537], ["O", 0.9504, 0.4622, 0.6678], ["O", 0.4197, 0.0549, 0.8762], ["Sn", 0.3462, 0.0007, 0.6283], ["O", 0.787, 0.1527, 0.9644], ["O", 0.6725, 0.8398, 0.6057], ["O", 0.7866, 0.3508, 0.8069], ["P", 0.7217, 0.8556, 0.8832], ["O", 0.8484, 0.1715, 0.6082], ["O", 0.4795, 0.3722, 0.8587], ["O", 0.7216, 0.2838, 0.8573], ["Sn", 0.902, 0.5641, 0.6332], ["O", 0.3134, 0.6773, 0.9663], ["O", 0.8789, 0.9268, 0.8743], ["P", 0.3059, 0.9773, 0.6985], ["O", 0.5132, 0.0141, 0.9683], ["O", 0.6866, 0.028, 0.6899], ["Sn", 0.5136, 0.2163, 0.8518], ["O", 0.3266, 0.1492, 0.6066], ["O", 0.0166, 0.6826, 0.8085], ["O", 0.9288, 0.0752, 0.7541], ["O", 0.3587, 0.529, 0.6515], ["O", 0.6165, 0.1222, 0.9231], ["P", 0.1724, 0.0025, 0.9538], ["O", 0.0095, 0.7107, 0.6626], ["P", 0.8707, 0.6167, 0.9041], ["O", 0.5011, 0.3875, 0.7402], ["O", 0.373, 0.1445, 0.6998], ["O", 0.8341, 0.5935, 0.872], ["O", 0.6516, 0.2868, 0.9654], ["O", 0.1888, 0.7879, 0.7675], ["O", 0.1772, 0.8392, 0.6083], ["O", 0.1663, 0.8608, 0.966], ["P", 0.4535, 0.6765, 0.8549], ["O", 0.6769, 0.971, 0.8873], ["P", 0.8344, 0.2957, 0.8353], ["O", 0.5158, 0.5286, 0.6059], ["P", 0.9936, 0.5967, 0.6857], ["O", 0.9792, 0.5492, 0.7628], ["O", 0.6338, 0.3384, 0.6076], ["Sn", 0.2843, 0.3301, 0.8705], ["O", 0.9321, 0.8085, 0.7536], ["O", 0.9882, 0.4904, 0.6069], ["O", 0.4956, 0.989, 0.6067], ["O", 0.1295, 0.6507, 0.7043], ["P", 0.093, 0.6484, 0.784], ["P", 0.5757, 0.3268, 0.6381], ["O", 0.6418, 0.4339, 0.7839], ["O", 0.9425, 0.7795, 0.9113], ["Sn", 0.1612, 0.642, 0.9374], ["Sn", 0.0751, 0.9398, 0.885], ["O", 0.5398, 0.4767, 0.9695], ["O", 0.6358, 0.6423, 0.76], ["O", 0.3821, 0.4017, 0.691], ["O", 0.4243, 0.6302, 0.8246], ["O", 0.412, 0.4437, 0.7837], ["O", 0.7274, 0.5329, 0.9195], ["O", 0.1611, 0.328, 0.6065], ["O", 0.1958, 0.1181, 0.8661], ["O", 0.2094, 0.3478, 0.9627], ["Sn", 0.0025, 0.6326, 0.848], ["Sn", 0.0078, 0.1634, 0.6287], ["O", 0.1844, 0.0133, 0.923], ["O", 0.0368, 0.0045, 0.9655], ["O", 0.4043, 0.9386, 0.7159], ["O", 0.2021, 0.1482, 0.7572], ["O", 0.1808, 0.3378, 0.8377], ["P", 0.3339, 0.3825, 0.6605], ["O", 0.702, 0.4528, 0.6527], ["O", 0.5158, 0.1944, 0.8101], ["O", 0.1572, 0.9153, 0.7121]]}, "definitions": "The barrier for holes is the channel's valence edge less the insulator's, and that for electrons is the insulator's conduction edge less the channel's. By our own rule, the glass's valence edge passes over one filled level for every 20 anions, which in oxides usually puts it 0.2 to 0.7 eV under the highest, and with nitrogen can put it further. Its conduction edge passes over up to as many empty levels that are spread over fewer than ten atoms.", "notes_on_the_results": {"why_null": "Most of this design's stacks have no gap, so charge can cross their interfaces and pin the line-up. The mean barriers are left null, as are those of each stack with no gap."}, "run_times": ["r²SCAN and HSE06 on the channel's crystal (8 atoms): 8 s on 16 vCPUs (Intel Xeon).", "melt, quench and vibrations of the glass with PET-MAD, 6 runs (104 atoms): 1,321 to 2,279 s each on 4 vCPUs (AMD EPYC, Intel Xeon).", "r²SCAN relaxation of the glass in the DFT code, 6 runs (104 atoms): 208 to 545 s each on 16 vCPUs (AMD EPYC, Intel Xeon).", "levels of the glass in the DFT code, once with HSE06 and twice with dielectric-dependent PBE0, 6 runs (104 atoms): 262 to 427 s each on 16 vCPUs (AMD EPYC, Intel Xeon).", "melt and quench of the insulator on the channel with PET-MAD, 10 runs (284 atoms): 820 to 1,860 s each on 16 vCPUs (AMD EPYC, Intel Xeon).", "r²SCAN relaxation of the stack in the DFT code, 10 runs (380 atoms): 217 to 698 s each on 16 vCPUs (AMD EPYC, Intel Xeon)."]}